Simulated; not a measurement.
{"molecule": "Zr(OtBu)3", "what": "How tris(tert-butoxo)zirconium ionises, takes up an electron and breaks into ions, in the gas", "formula": "C12H27O3Zr", "ligands": {"OtBu": "tert-butoxo"}, "about": "Each species is calculated as one molecule in vacuum, in its lowest form found. Molecules are chosen to fill series, and some have never been made.", "series": ["The ions of M(OtBu)3, in the gas", "The ions of ZrX3, in the gas", "The ions of ZrCl₃₋ₙ(OtBu)ₙ, in the gas", "The ions of Zr(OtBu)ₙ, in the gas", "Ions by the loss of OtBu from M(OtBu)3, in the gas", "Ions by the loss of X from ZrX3, in the gas", "Ions by the loss of OtBu from Zr(OtBu)ₙ, in the gas"], "method": {"program": "PySCF 2.15.1, with density fitting. Our own code converges most of its orbitals, by direct minimisation, moves the atoms, and does some of its sums in a faster order.", "structures": "Relaxed in ωB97X-D3(BJ) and def2-TZVP (def2-SVP on C and H past 12 atoms), with core potentials beyond Kr, and with diffuse s and p functions for an anion. Differences of its forces gave the harmonic vibrations. Hirshfeld's charges and spins rest on spherical, spin-restricted Hartree–Fock atoms in their ground configurations, with fractional fillings.", "search": "A neutral's shapes, conformers and spins were searched with the learned potential OrbMol-v2, and then with DFT. Each ion was relaxed in its likely spins, first in def2-SVP, from the neutral's structure, from forms that the potential proposed and, with up to 8 atoms, from stretched and bent ones. It's the lowest form that any start reached, even if its bonds changed. Other isomers weren't searched for, and may lie lower.", "energies": "Differences of single points on those structures, with all electrons and scalar relativity (X2C), in x2c-TZVPPall with diffuse s, p and d functions (on H, x2c-TZVPall with a diffuse s). Each electronic state is the lowest found in ωB97X-D3(BJ), and the other methods start from it. Open shells are unrestricted, and so is a singlet where that was found to lower it. The main method is ωB97M-V, whose VV10 term is added after convergence, and B2GP-PLYP is a double hybrid. Each species has the spin that is lowest in ωB97M-V, unless all three other functionals put another lower. PBE0, and r²SCAN more so, tend to spread a hole or an extra electron too widely, which makes such ions too stable. An anion counts only if it holds its electron, in ωB97M-V and at its own structure, since the energy of one that doesn't depends on the basis.", "shared_terms": "Every method's value includes the same spin–orbit shift, from two-component X2C with Boettger's screening, in a split-valence basis, with 30% exact and 70% non-collinear Slater exchange, whose spin part is scaled where a transition metal's spin would otherwise change. In tests that scaling itself lowered a state by up to 0.14 eV (2% of an ionisation energy), and which states had it isn't recorded. The shift can also miss much of a degenerate level's lowering, which matters most in small radicals of heavy metals. Adiabatic values and thresholds are for 0 K, with the same unscaled zero-point energies. Vertical ones have none. An affinity is positive where the anion lies below the neutral.", "neutrals_whose_search_was_refined_in_PBE0-D3(BJ)_in_dft": ["Zr(OtBu)3", "OtBu"]}, "checks_against_measurements": ["On 24 measured vertical ionisation energies of transition metals' compounds (d⁰ and d¹⁰ halides and oxides, metallocenes and two carbonyls), ωB97M-V is off by a mean of 0.22 eV (2.3%), which passes the limit of 5% that was set beforehand, as do its trends. It had no case like this one, so this counts as unchecked.", "On 23 measured adiabatic ionisation energies of transition metals' compounds (small oxides, carbonyls, Cp compounds and three monofluorides), ωB97M-V is off by a mean of 0.22 eV (2.9%), which passes the limit of 5% that was set beforehand, as do its trends. It had no case like this one, so this counts as unchecked.", "On 36 measured adiabatic electron affinities of transition metals' compounds (mostly oxides and carbonyls, with only two halides), ωB97M-V is off by a mean of 0.20 eV (9.8%), which passes the limit of 12% that was set beforehand, as do its trends. It had no case like this one, so this counts as unchecked.", "On 14 measured vertical detachment energies (two thirds of them of metal halides' closed-shell anions), ωB97M-V is off by a mean of 0.13 eV (2.7%), but that is too few to judge. It gave no value for 1 more. Its mean signed error is -2.0%, and its largest is 0.22 eV. Its differences between related molecules are 17% off, and 5 of the 5 that are clearly not zero have the right sign. The other methods' mean errors are PBE0-D3(BJ) 11.1% on 14, r²SCAN-D4 15.0% on 14, B2GP-PLYP-D3(BJ) 5.4% on 14, CCSD(T) 1.2% on 14.", "On 16 measured thresholds of dissociative ionisation (of halomethanes, three hydrides and three carbonyls), ωB97M-V is off by a mean of 0.25 eV (2.1%), which passes the limit of 3% that was set beforehand, as do its trends. It had no case like this one, so this counts as unchecked.", "Vertical affinities and the other thresholds have no check of their own."], "check_of_the_search": "120 of these molecules, of up to 25 atoms, were drawn at random and calculated again from other starts, with twice the search. Of 63 main-group ones, 59 kept their ionisation energies and adiabatic affinity within 0.05 eV (about 0.5% of an ionisation energy), and in 1 a value changed by over 0.2 eV or only one search found the ion. Of 57 with a transition metal, 54 kept their ionisation energies and adiabatic affinity within 0.05 eV (about 0.5% of an ionisation energy), and in none a value changed by over 0.2 eV or only one search found the ion.", "check_in_a_second_code": "Psi4 1.11 repeated ωB97M-V's single points for 56 small molecules drawn at random, from its own first guess and with no search for the electronic state. Of 99 adiabatic ionisation energies and affinities, 88 agree within 0.02 eV (about 0.2% of an ionisation energy, or 1% of an affinity), and 9 differ by over 0.1 eV. In 8 of those Psi4's total energies are the higher, as they would be if it stopped in a higher state. The median difference is 0.3 meV. ", "doubts": ["Some of these results are doubtful; see the notes after them."], "ionisation": {"vertical_ionisation_energy": {"eV": {"ωB97M-V": 5.8, "PBE0-D3(BJ)": 5.79, "r²SCAN-D4": 5.8, "B2GP-PLYP-D3(BJ)": 5.71}, "agreement": "They agree on its sign, and span 0.09 eV (2% of ωB97M-V's).", "of_which_eV": {"spin–orbit": 0.0}}, "adiabatic_ionisation_energy": {"eV": {"ωB97M-V": 5.55, "PBE0-D3(BJ)": 5.5, "r²SCAN-D4": 5.51, "B2GP-PLYP-D3(BJ)": 5.47}, "agreement": "They agree on its sign, and span 0.08 eV (1% of ωB97M-V's).", "of_which_eV": {"zero-point": 0.05, "spin–orbit": 0.0}}, "the_ion's_relaxation_from_the_neutral's_structure_in_ωB97M-V_eV": -0.3, "the_orbital_that_is_emptied_in_ωB97M-V": {"percent_on": {"Zr 4d": 62, "Zr 5s": 34}, "rms_radius_Å": 1.7, "without_that_electron_it_is_a": "singlet"}}, "attachment": {"vertical_electron_affinity": {"eV": {"ωB97M-V": 0.23, "PBE0-D3(BJ)": 0.16, "r²SCAN-D4": 0.15, "B2GP-PLYP-D3(BJ)": 0.27}, "agreement": "They agree on its sign, and span 0.12 eV (52% of ωB97M-V's).", "of_which_eV": {"spin–orbit": 0.0}}, "adiabatic_electron_affinity": {"eV": {"ωB97M-V": 0.33, "PBE0-D3(BJ)": 0.24, "r²SCAN-D4": 0.23, "B2GP-PLYP-D3(BJ)": 0.33}, "agreement": "They agree on its sign, and span 0.10 eV (30% of ωB97M-V's).", "of_which_eV": {"zero-point": 0.06, "spin–orbit": 0.0}}, "anion's_vertical_detachment_energy": {"eV": {"ωB97M-V": 0.34, "PBE0-D3(BJ)": 0.26, "r²SCAN-D4": 0.25, "B2GP-PLYP-D3(BJ)": 0.36}, "agreement": "They agree on its sign, and span 0.11 eV (32% of ωB97M-V's).", "of_which_eV": {"spin–orbit": 0.0}}, "the_ion's_relaxation_from_the_neutral's_structure_in_ωB97M-V_eV": -0.04, "the_extra_electron's_orbital_in_the_relaxed_anion_in_ωB97M-V": {"percent_on": {"Zr 4d": 49, "Zr 5s": 43, "beyond the free atoms' filled and partly filled shells": 5}, "rms_radius_Å": 2.4, "without_that_electron_it_is_a": "doublet"}}, "breaking": {"a_threshold_is": "The least energy that an electron has to bring, for two parts at rest in their lowest forms. An ion can appear later than that, since no barrier or rate of breaking is calculated, and attachment happens only at the molecule's resonances, which aren't calculated either. A negative threshold means that the step gives out energy. To break a bond into neutrals or an ion pair, an electron usually has to excite the molecule first, which can take several eV more than the energy given. Only the breaks that are listed were calculated, and another, such as one within a ligand or the loss of H2 or HX, may need less.", "breaks": [{"parts": [{"species": "Zr(OtBu)2", "name": "bis(tert-butoxo)zirconium", "spins": {"Zr(OtBu)2": "singlet", "Zr(OtBu)2⁺": "doublet", "Zr(OtBu)2⁻": "doublet"}, "in_ωB97M-V_eV": {"adiabatic ionisation energy": 5.53, "adiabatic electron affinity": 0.68}}, {"species": "OtBu", "name": "tert-butoxyl radical", "spins": {"OtBu": "doublet", "OtBu⁺": "singlet", "OtBu⁻": "singlet"}, "in_ωB97M-V_eV": {"adiabatic ionisation energy, to OtBu⁺ (rearranged)": 5.83, "adiabatic electron affinity": 1.78}, "notes": ["OtBu⁺ has 1 stretched or broken C–C bond (2.40 Å) and 1 new C–O contact at a bonding distance (1.47 Å).", "In the search's def2-SVP, the lowest form with the neutral's bonds is a triplet 3.6 eV higher, which may not be a minimum."]}], "thresholds": [{"bond dissociation energy at 0 K": "Zr(OtBu)3 → Zr(OtBu)2 + OtBu", "eV": {"ωB97M-V": 5.23, "PBE0-D3(BJ)": 5.17, "r²SCAN-D4": 5.17, "B2GP-PLYP-D3(BJ)": 5.45}, "agreement": "They agree on its sign, and span 0.28 eV (5% of ωB97M-V's).", "of_which_eV": {"zero-point": -0.06, "spin–orbit": -0.02}}, {"dissociative ionisation": "e⁻ + Zr(OtBu)3 → Zr(OtBu)2⁺ + OtBu + 2 e⁻", "eV": {"ωB97M-V": 10.77, "PBE0-D3(BJ)": 10.56, "r²SCAN-D4": 10.54, "B2GP-PLYP-D3(BJ)": 10.82}, "agreement": "They agree on its sign, and span 0.28 eV (3% of ωB97M-V's).", "of_which_eV": {"zero-point": -0.04, "spin–orbit": 0.0}, "dissociation_energy_of_Zr(OtBu)3⁺_into_these_in_ωB97M-V_eV": 5.22}, {"dissociative ionisation": "e⁻ + Zr(OtBu)3 → Zr(OtBu)2 + OtBu⁺ (rearranged) + 2 e⁻", "eV": {"ωB97M-V": 11.06, "PBE0-D3(BJ)": 11.08, "r²SCAN-D4": 11.1, "B2GP-PLYP-D3(BJ)": 11.26}, "agreement": "They agree on its sign, and span 0.20 eV (2% of ωB97M-V's).", "of_which_eV": {"zero-point": -0.02, "spin–orbit": -0.02}, "dissociation_energy_of_Zr(OtBu)3⁺_into_these_in_ωB97M-V_eV": 5.51}, {"dissociative attachment": "e⁻ + Zr(OtBu)3 → Zr(OtBu)2⁻ + OtBu", "eV": {"ωB97M-V": 4.56, "PBE0-D3(BJ)": 4.59, "r²SCAN-D4": 4.64, "B2GP-PLYP-D3(BJ)": 4.78}, "agreement": "They agree on its sign, and span 0.22 eV (5% of ωB97M-V's).", "of_which_eV": {"zero-point": -0.11, "spin–orbit": -0.01}, "dissociation_energy_of_Zr(OtBu)3⁻_into_these_in_ωB97M-V_eV": 4.88}, {"dissociative attachment": "e⁻ + Zr(OtBu)3 → Zr(OtBu)2 + OtBu⁻", "eV": {"ωB97M-V": 3.46, "PBE0-D3(BJ)": 3.51, "r²SCAN-D4": 3.46, "B2GP-PLYP-D3(BJ)": 3.62}, "agreement": "They agree on its sign, and span 0.16 eV (5% of ωB97M-V's).", "of_which_eV": {"zero-point": -0.12, "spin–orbit": -0.02}, "dissociation_energy_of_Zr(OtBu)3⁻_into_these_in_ωB97M-V_eV": 3.78}, {"ion pair": "e⁻ + Zr(OtBu)3 → Zr(OtBu)2⁺ + OtBu⁻ + e⁻", "eV": {"ωB97M-V": 8.99, "PBE0-D3(BJ)": 8.9, "r²SCAN-D4": 8.83, "B2GP-PLYP-D3(BJ)": 8.99}, "agreement": "They agree on its sign, and span 0.16 eV (2% of ωB97M-V's).", "of_which_eV": {"zero-point": -0.09, "spin–orbit": 0.0}}]}], "notes": ["In ωB97M-V the lowest dissociative ionisation here is e⁻ + Zr(OtBu)3 → Zr(OtBu)2⁺ + OtBu + 2 e⁻, at 10.77 eV. It's the lowest in the other methods too.", "In ωB97M-V the lowest dissociative attachment here is e⁻ + Zr(OtBu)3 → Zr(OtBu)2 + OtBu⁻, at 3.46 eV. It's the lowest in the other methods too."]}, "structures": [{"species": "Zr(OtBu)3", "spin": "doublet", "⟨S²⟩_in_ωB97M-V": 0.75, "in_ωB97X-D3(BJ)": {"parts": [{"part": "Zr", "count": 1, "Hirshfeld_charge_e": 0.61, "Hirshfeld_spin": 0.94}, {"part": "OtBu", "count": 3, "distances_Å": {"Zr–O": 1.931}, "Hirshfeld_charge_e": -0.21, "Hirshfeld_spin": 0.02}], "angles_degrees": {"O–Zr–O": [120]}, "zero_point_energy_eV": 10.283, "atoms_Å": "Zr 0.000 0.000 0.000; C 1.564 -1.289 -3.518; C 1.141 -2.132 -2.311; C 0.023 -3.105 -2.695; C 2.339 -2.887 -1.729; O 0.643 -1.261 -1.314; H 2.344 -0.570 -3.223; H 1.960 -1.923 -4.327; H 0.701 -0.725 -3.906; H -0.848 -2.551 -3.079; H -0.296 -3.683 -1.813; H 0.360 -3.810 -3.471; H 2.030 -3.463 -0.843; H 2.766 -3.583 -2.468; H 3.123 -2.176 -1.425; C -0.181 -0.090 4.088; C -0.742 -1.089 3.073; C -0.071 -2.457 3.230; C -2.262 -1.212 3.218; O -0.462 -0.604 1.775; H 0.907 0.017 3.953; H -0.647 0.898 3.945; H -0.374 -0.421 5.121; H -0.259 -2.881 4.229; H -0.458 -3.158 2.475; H 1.017 -2.363 3.090; H -2.535 -1.587 4.218; H -2.737 -0.230 3.071; H -2.660 -1.907 2.463; C -0.917 3.925 0.493; C -0.216 3.263 -0.697; C 1.200 3.819 -0.869; C -1.030 3.451 -1.980; O -0.116 1.877 -0.437; H -1.922 3.495 0.628; H -1.020 5.012 0.341; H -0.340 3.755 1.415; H 1.707 3.314 -1.706; H 1.788 3.649 0.047; H 1.179 4.901 -1.075; H -2.035 3.017 -1.858; H -1.139 4.519 -2.229; H -0.533 2.945 -2.822"}}, {"species": "Zr(OtBu)3⁺", "spin": "singlet", "starts_relaxed": {"by the learned potential": 40, "by DFT": 3}, "in_ωB97X-D3(BJ)": {"parts": [{"part": "Zr", "count": 1, "Hirshfeld_charge_e": 1.11}, {"part": "OtBu", "count": 3, "distances_Å": {"Zr–O": 1.87}, "Hirshfeld_charge_e": -0.04}], "angles_degrees": {"O–Zr–O": [111, 112]}, "zero_point_energy_eV": 10.331, "atoms_Å": "Zr 0.000 0.000 0.000; C 2.013 -1.087 -3.264; C 1.618 -1.973 -2.086; C 0.824 -3.196 -2.536; C 2.828 -2.364 -1.242; O 0.742 -1.191 -1.235; H 2.544 -0.189 -2.914; H 2.679 -1.636 -3.946; H 1.122 -0.776 -3.831; H -0.071 -2.893 -3.101; H 0.513 -3.799 -1.670; H 1.444 -3.828 -3.190; H 2.515 -2.955 -0.367; H 3.526 -2.973 -1.835; H 3.366 -1.468 -0.895; C 1.051 0.696 3.851; C 1.397 -0.480 2.942; C 2.863 -0.453 2.516; C 1.018 -1.818 3.570; O 0.606 -0.335 1.735; H 1.288 1.650 3.356; H -0.018 0.685 4.110; H 1.631 0.638 4.784; H 3.518 -0.560 3.393; H 3.081 -1.279 1.822; H 3.105 0.502 2.023; H 1.592 -1.979 4.494; H -0.053 -1.838 3.824; H 1.236 -2.647 2.879; C 1.969 2.853 -1.827; C 0.893 3.072 -0.767; C -0.226 3.976 -1.276; C 1.484 3.583 0.543; O 0.298 1.779 -0.491; H 2.747 2.167 -1.454; H 2.451 3.807 -2.084; H 1.531 2.430 -2.744; H -1.015 4.084 -0.516; H -0.669 3.566 -2.196; H 0.171 4.977 -1.502; H 2.258 2.893 0.915; H 1.949 4.569 0.394; H 0.700 3.685 1.310"}}, {"species": "Zr(OtBu)3⁻", "spin": "singlet", "spins_relaxed": ["singlet", "triplet"], "starts_relaxed": {"by the learned potential": 72, "by DFT": 6}, "in_ωB97X-D3(BJ)": {"parts": [{"part": "Zr", "count": 1, "Hirshfeld_charge_e": 0.18}, {"part": "OtBu", "count": 3, "distances_Å": {"Zr–O": 1.962}, "Hirshfeld_charge_e": -0.39}], "angles_degrees": {"O–Zr–O": [119, 120]}, "zero_point_energy_eV": 10.223, "atoms_Å": "Zr 0.000 0.000 0.000; C 1.599 -1.306 -3.440; C 1.170 -2.182 -2.253; C 0.080 -3.170 -2.694; C 2.381 -2.945 -1.697; O 0.656 -1.364 -1.249; H 2.358 -0.580 -3.108; H 2.016 -1.910 -4.265; H 0.730 -0.741 -3.815; H -0.799 -2.613 -3.055; H -0.239 -3.780 -1.834; H 0.438 -3.840 -3.495; H 2.072 -3.555 -0.834; H 2.830 -3.607 -2.459; H 3.142 -2.228 -1.349; C -0.243 -0.005 4.113; C -0.811 -0.998 3.089; C -0.131 -2.365 3.248; C -2.329 -1.138 3.274; O -0.558 -0.513 1.807; H 0.839 0.118 3.946; H -0.720 0.980 3.981; H -0.413 -0.346 5.149; H -0.298 -2.791 4.253; H -0.526 -3.066 2.495; H 0.953 -2.260 3.078; H -2.582 -1.522 4.278; H -2.813 -0.159 3.134; H -2.734 -1.825 2.514; C -0.808 3.816 0.659; C -0.215 3.268 -0.647; C 1.163 3.895 -0.904; C -1.159 3.567 -1.821; O -0.064 1.887 -0.531; H -1.782 3.338 0.851; H -0.948 4.911 0.618; H -0.139 3.573 1.500; H 1.594 3.482 -1.830; H 1.843 3.645 -0.075; H 1.099 4.994 -0.999; H -2.131 3.081 -1.645; H -1.314 4.652 -1.952; H -0.738 3.152 -2.752"}}], "notes_on_the_results": {"doubts": ["In ωB97M-V, Zr(OtBu)2 is a mixture of spins (⟨S²⟩ is 0.44, against 0.00 for a pure singlet), and no energy is corrected for that."]}, "run_times": ["ωB97X-D3(BJ) relaxations of a neutral species, with its vibrations, and its single points in four functionals and with spin–orbit coupling, and its ions at that structure, its Hartree–Fock orbitals and its dipole in small fields, in PySCF (43 atoms): 4,452 s on 32 vCPUs (AMD EPYC).", "search over the ions' shapes, conformers and spins, with the learned potential OrbMol-v2, 3 runs (14 to 43 atoms): 132 to 197 s each on 4 vCPUs (AMD EPYC, Intel Xeon).", "ωB97X-D3(BJ) relaxations of a cation, with its vibrations, and its single points in four functionals and with spin–orbit coupling, in PySCF (43 atoms): 4,300 s on 32 vCPUs (AMD EPYC).", "ωB97X-D3(BJ) relaxations of an anion, with its vibrations, and its single points in four functionals and with spin–orbit coupling, in PySCF (43 atoms): 4,458 s on 32 vCPUs (AMD EPYC).", "search over shapes, conformers and spins, with the learned potential OrbMol-v2 (29 atoms): 186 s on 4 vCPUs (AMD EPYC).", "ωB97X-D3(BJ) relaxations of a neutral species, with its vibrations, and its single points in four functionals and with spin–orbit coupling, and its ions at that structure, its Hartree–Fock orbitals and its dipole in small fields, in PySCF (29 atoms): 3,965 s on 16 vCPUs (AMD EPYC).", "ωB97X-D3(BJ) relaxations of a cation, with its vibrations, and its single points in four functionals and with spin–orbit coupling, in PySCF (29 atoms): 3,090 s on 16 vCPUs (AMD EPYC).", "ωB97X-D3(BJ) relaxations of an anion, with its vibrations, and its single points in four functionals and with spin–orbit coupling, in PySCF (29 atoms): 3,241 s on 16 vCPUs (AMD EPYC).", "ωB97X-D3(BJ) relaxations of a neutral species, with its vibrations, and its single points in four functionals and with spin–orbit coupling, and its ions at that structure, its Hartree–Fock orbitals and its dipole in small fields, in PySCF (14 atoms): 989 s on 4 vCPUs (AMD EPYC).", "ωB97X-D3(BJ) relaxations of a cation, with its vibrations, and its single points in four functionals and with spin–orbit coupling, in PySCF (14 atoms): 421 s on 4 vCPUs (AMD EPYC).", "ωB97X-D3(BJ) relaxations of an anion, with its vibrations, and its single points in four functionals and with spin–orbit coupling, in PySCF (14 atoms): 438 s on 4 vCPUs (AMD EPYC)."]}